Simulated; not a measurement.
{"formula": "C16H6CoN10", "space_group": "P2_1/c", "property": "refractive index and optical absorption", "method": {"name": "r²SCAN+rVV10 by independent particles, moved to HSE06's gap, without excitons, local fields, phonons or spin–orbit coupling", "program": "dft", "known_error": "We have no test on magnets, and in our tests on 54 other crystals with direct gaps over 1.2 eV, it missed the refractive index measured below the gap by 3% on average."}, "notes": ["HSE06 can open a false gap in a magnetic chalcogenide, pnictide or intermetallic compound of V, Cr, Fe, Co or Ni that is really a metal, or make a real gap far too wide: in one of our tests three times the measured one.", "The onsets share the error of HSE06's gap. In our tests on 44 magnetic insulators of 3d metals, HSE06 missed the measured gap, mostly an edge of absorption, by 0.7 eV on average, and was usually too wide.", "The remaining notes are on the crystal's structure and ground state.", "Without a U, the gap in r²SCAN+rVV10 of a compound with moments on an open d shell can be several times too narrow.", "r²SCAN+rVV10 can choose the wrong magnetic order, or give one to a crystal that really has none."], "caution": "Some of these results are doubtful; see the notes after them.", "structure": {"cell": {"a": 7.39, "b": 11.33, "c": 10.795, "beta": 115.68}, "sites": [["Co", "2a", 0, 0, 0], ["C", "4e", 0.0431, 0.2356, 0.4142], ["C", "4e", 0.0889, 0.1191, 0.4008], ["C", "4e", 0.1071, 0.0311, 0.512], ["C", "4e", 0.1324, 0.0852, 0.2939], ["C", "4e", 0.1888, 0.0899, 0.6464], ["C", "4e", 0.2454, 0.5637, 1.0186], ["C", "4e", 0.347, 0.6065, 0.4289], ["C", "4e", 0.4673, 0.6656, 0.3731], ["N", "4e", 0.0077, 0.1673, 0.9307], ["N", "4e", 0.1658, 0.0552, 0.2025], ["N", "4e", 0.2553, 0.1409, 0.749], ["N", "4e", 0.2505, 0.5582, 0.4727], ["N", "4e", 0.3552, 0.637, 1.0217], ["H", "4e", 0.3772, 0.7312, 0.2973], ["H", "4e", 0.4096, 0.2102, 0.0433], ["H", "4e", 0.4711, 0.1021, 0.1744]], "relaxed_in": "r²SCAN+rVV10", "starting_structure": "a measured one from the Crystallography Open Database"}, "values": {"refractive_index_at_long_wavelengths": 1.72, "electronic_permittivity": 2.96, "refractive_index_at_589_nm": 1.76, "refractive_index_at_589_nm_by_polarisation": {"at 39° from a": 1.58, "along b": 1.82, "at 14° from c": 1.85}, "birefringence_at_long_wavelengths": 0.252, "birefringence_at_589_nm": 0.279, "abbe_number": 26, "onset_of_direct_absorption_at_1_per_μm_eV": 3.53, "onset_above_band_gap_eV": 0.09, "onset_of_direct_absorption_at_10_per_μm_eV": 3.96, "direct_absorption_at_589_nm_per_μm": 0, "efficiency_of_an_ideal_solar_cell_0.5_μm_thick_by_direct_absorption_percent": 0.9}, "ground_state": {"method": "r²SCAN+rVV10", "program": "dft", "energy_above_hull_meV_per_atom": 440, "magnetic_order": "antiferromagnetic"}, "notes_on_the_results": {"notes": ["Every transition is moved up by 2.12 eV, which makes the least direct gap 3.50 eV, as in HSE06. The band gap in HSE06 is 3.44 eV, and without phonons nothing is absorbed between the two.", "The transition across r²SCAN+rVV10's least direct gap, at Γ, is forbidden or nearly so: its Kane energy 2|p|²/m is under 0.01 eV. No transition at that point up to 3.0 eV higher has a mean Kane energy of 1 eV.", "Some polarisation reaches 1 per μm at 3.51 eV, but from 4.73 to 4.88 eV none does, and only at 5.36 eV do they all. The first polarisation lies along b and the last nearly perpendicular to the bc plane, 90° apart. In between, the strongest absorption falls back to 0.00 per μm, at 4.80 eV.", "Up to 11 eV, the mean ε₂, smoothed by 0.1 eV, has 5 peaks, of which the lowest in energy and the most prominent are 1.1 at 4.0 eV, 2.1 at 7.6 eV, 4.1 at 9.4 eV and 4.6 at 10.2 eV.", "The shift exceeds the gap that it corrects, so the strength of the absorption near the edge is uncertain. Where that absorption is strong, the index is uncertain too, even at long wavelengths. In a magnet one shift for all transitions is crude, and those within an ion's own shell, which colour many such crystals, are missing. Local fields would lower the index and the absorption most for light polarised perpendicular to its layers. In our tests on four layered semiconductors, that index less the one within the layers was 0.2 to 0.6 too high, so a large birefringence may be half the real one, and a small one many times too small or of the wrong sign.", "A weaker band lies below the main absorption, and the onset at 1 per μm may be either's.", "The remaining notes are on the crystal's structure and ground state.", "Its volume ends 12% smaller than in the measured structure from which it began. The calculation leaves out thermal and zero-point expansion."]}, "run_times": {"this_property": ["HSE06 single point with band energies (66 atoms, 12 k-points, bands at 8 k-points, spin-polarised): 2.6 min on 32 vCPUs (AMD EPYC).", "r²SCAN+rVV10 single point with independent-particle optics (66 atoms, 48 k-points, 24-point k-mesh for the optics, 328 bands, k·p interpolation between the k-points, spin-polarised): 3.2 min on 16 vCPUs (AMD EPYC).", "r²SCAN+rVV10 single point with independent-particle optics (66 atoms, 48 k-points, 1 k-point for the optics, 92 empty bands, spin-polarised): 4.7 min on 16 vCPUs (AMD EPYC).", "Together these used 3.5 vCPU-hours."]}}